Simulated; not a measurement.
{"step": "cyclo[C(CC)CHCHCHCHCH]* → cyclo[C(CC)CCHCHCHCH]* + H*", "face": "Mo(111)", "about": "Part of a network of reactions for the thermal atomic layer deposition of Mo on itself. The slab was cut from the crystal at rev-vdW-DF2's lattice (a = 3.149 Å), and is 9.7 Å thick, with its lowest 50% of atoms held. In rev-vdW-DF2 its surface energy is 8% above that of the lowest face that was tried, (110). In rev-vdW-DF2's tests of this slab with Cl, CO and an adatom, a finer k-mesh than the energies' moved an energy of adsorption by up to 0.03 eV (1.5%), a wider cell (where the site was the same) by 0.010 eV (0.6%), and more held layers by 0.06 eV (3.7%), where the percentages are of those energies' mean size.", "method": "Plane-wave PAW DFT in our DFT code. rev-vdW-DF2 made the structures and vibrations, from starts that learned potentials proposed, and r²SCAN+rVV10, optB88-vdW and RPBE are single points on those structures. optB88-vdW is close kin to rev-vdW-DF2, so their agreement shows little, and RPBE has no dispersion, so it binds large fragments too weakly. A star marks what is adsorbed. Each fragment is alone in its cell on a clean face, where a film that grows is crowded and rough. Energies are electronic, with no zero-point energy unless they say so. The slab is Mo84, with its lowest 42 atoms held, in a cell of 1.20 nm² by 27.5 Å, with a dipole correction. Its k-mesh is 2×2 shifted for structures and 3×3 shifted for energies, which are extrapolated from a Gaussian smearing of 0.2 eV. Each energy had a search for lower electronic states. rev-vdW-DF2's also tested for a magnet, and the other methods have spin only where it found one. Wavenumbers are with the slab held still, so by the reduced mass the stretch of a bond to one of its atoms is too low, by up to about half where that atom is much the lighter. Reactants and products are each at their lowest found, and apart, from runs that aren't among those timed here. Atoms count as bonded within 1.22 times the sum of their covalent radii plus 0.1 Å, and hollows of different stacking aren't told apart.", "search": "The learned potential PET-MAD began 18 scans and 40 guesses with the bonds half made, and refined the lowest, which it also tried at 24 other places. Another learned potential climbed from 32 copies of the lowest tops. DFT tried 3 of the lowest paths, and a lower one may exist. Moves between sites and conformers are taken to be faster than the step. One calculator jumped between all these structures, which is the likely cause of any warning on its trajectory's energy.", "known_errors": ["Against 15 barriers of small molecules on Ru, Rh, Ir and NiAl, derived from measurements (three are those of functionals that match molecular beams, one of them RPBE), the mean absolute error was 0.41 eV (46% of the mean size) in rev-vdW-DF2, 0.50 (55%) in r²SCAN+rVV10, 0.35 (39%) in optB88-vdW and 0.16 (18%) in RPBE. On average rev-vdW-DF2 put the 7 from the gas 0.56 eV (77%) too low, the 5 splittings on the surface 0.29 eV (31%) too low and the 3 recombinations 0.28 eV (22%) too high. In rev-vdW-DF2, 29 differences between them of over 0.2 eV (0.87 on average) were 58% off, and 86% had the right sign. So rev-vdW-DF2 missed our pass mark (0.2 eV and 25%, with differences under 50% off and 85% right in sign). RPBE met it. Trends between faces are barely tested. No measured case had a halogen, a precursor or a large ligand, or was on Mo or a silicide.", "A random 162 steps were searched again on PET-MAD alone, about three times as hard and from another seed. In rev-vdW-DF2 its top was over 0.1 eV lower (about 14% of a typical barrier) in 24, and that much higher in 11. Only 10 of the lower ones were converged saddles that lead to the products, and those were at most 0.5 eV lower.", "As a test of the program alone, VASP made r²SCAN+rVV10 single points on the same structures for 1099 steps of smaller fragments without spin. Its barriers differed from our DFT code's by a mean 0.004 eV (0.6% of their mean size), and by at most 0.03."], "outcome": "The top is a saddle that was converged on DFT's forces, with a negative curvature along its mode. DFT relaxations from its two sides gave the structures before and after it. Those could stop at 0.05 eV/Å, so either may be a shelf and no true minimum.", "top_above_the_reactants_eV": {"rev-vdW-DF2": 0.7, "r²SCAN+rVV10": 0.69, "optB88-vdW": 0.72, "RPBE": 0.74, "range": "0.05 eV, 7% of their mean size (0.03 eV without RPBE)"}, "reaction_energy_eV": {"rev-vdW-DF2": -0.25, "r²SCAN+rVV10": -0.38, "optB88-vdW": -0.25, "RPBE": -0.27, "range": "0.13 eV, 45% of their mean size (0.13 eV without RPBE)", "signs": "agree"}, "rates": {"about": "By transition-state theory, at kT/h over the highest in free energy of the top and the two sides, with no tunnelling, diffusion or count of equivalent paths. Where two fragments meet, a constant is per site, and is to be multiplied by both coverages. The adsorbate's atoms vibrate harmonically on a rigid slab, with imaginary modes and those under 50 cm⁻¹ raised to that, which understates the entropy of what is loosely bound.", "°C": [200, 300, 400], "forward": {"rev-vdW-DF2_zero_point_change_to_the_top_eV": -0.2, "rev-vdW-DF2_prefactor_over_the_top_at_300_°C_per_s": "1.2e+13", "log10_rate_constant_per_s": {"rev-vdW-DF2": [7.7, 8.7, 9.4], "r²SCAN+rVV10": [7.8, 8.8, 9.5], "optB88-vdW": [7.5, 8.5, 9.3], "RPBE": [7.3, 8.4, 9.1], "range": [0.5, 0.4, 0.4], "range_without_RPBE": [0.3, 0.3, 0.2]}}, "backward": {"rev-vdW-DF2_zero_point_change_to_the_top_eV": -0.03, "rev-vdW-DF2_prefactor_over_the_top_at_300_°C_per_s": "6.8e+12", "log10_rate_constant_per_s": {"rev-vdW-DF2": [3.1, 4.8, 6.0], "r²SCAN+rVV10": [1.7, 3.7, 5.1], "optB88-vdW": [2.8, 4.6, 5.9], "RPBE": [2.4, 4.3, 5.6], "range": [1.4, 1.1, 0.9], "range_without_RPBE": [1.4, 1.1, 0.9]}}}, "in_rev-vdW-DF2": {"apart": {"cyclo[C(CC)CHCHCHCHCH]*": "C to 4 Mo; C to 3 Mo; C to 1 Mo (×6)", "cyclo[C(CC)CCHCHCHCH]*": "C to 4 Mo (×2); C to 1 Mo (×2); C to 2 Mo (×2)", "H*": "H to 2 Mo"}, "along_the_path": {"before": {"eV_against_the_top_on_the_structures_mesh": -0.65, "parting_C4–H5_Å": 1.13, "bonded": "C to 4 Mo (×2); C to 1 Mo (×2); C to 2 Mo (×2); H to 1 Mo"}, "top": {"eV_against_the_top_on_the_structures_mesh": 0.0, "parting_C4–H5_Å": 1.69, "bonded": "C to 4 Mo (×2); C to 1 Mo (×2); C to 2 Mo (×2); H to 1 Mo"}, "after": {"eV_against_the_top_on_the_structures_mesh": -1.16, "parting_C4–H5_Å": 2.93, "bonded": "C to 4 Mo (×2); C to 1 Mo (×2); C to 2 Mo (×2); H to 2 Mo"}}, "at_the_top": {"bonds_to_the_slab_Å": {"C1–Mo(s)": [2.07, 2.17, 2.18, 2.2], "C2–Mo(s)": [2.35, 2.45, 2.49, 2.57], "C3–Mo(s)": [2.34], "C4–Mo(s)": [2.21, 2.22], "H5–Mo(s)": [1.78], "C6–Mo(s)": [2.48, 2.52], "C12–Mo(s)": [2.3]}, "own_bonds_Å": {"C1–C2": 1.44, "C2–C3": 1.48, "C3–C4": 1.47, "C4–C6": 1.45, "C6–C8": 1.43, "C8–C10": 1.39, "C3–C12": 1.43, "C10–C12": 1.42}, "bader_charge_e": -2.4, "bader_charges_e": {"C1": -0.93, "C2": -0.49, "C3": -0.09, "C4": -0.34, "C6": -0.22, "C8": -0.06, "C10": -0.03, "C12": -0.18}, "work_function_eV": {"clean": 4.27, "with_it": 4.12}, "d_band_centre_of_the_bonded_atoms_when_clean_eV": -0.16, "largest_move_of_a_slab_atom_Å": 0.23, "wavenumbers_cm-1": "900i 96 116 213 236 277 288 336 431 459 482 495 525 538 587 628 665 692 766 780 818 890 922 980 1032 1077 1132 1139 1186 1246 1309 1357 1429 1466 1629 2891 3038 3052 3096", "structure_Å": "C1 0.00 0.00 0.41; C2 1.16 -0.73 0.84; C3 2.07 0.17 1.59; C4 1.88 1.61 1.35; H5 0.60 2.60 1.82; C6 2.99 2.48 1.72; H7 2.74 3.55 1.85; C8 4.13 1.96 2.42; H9 4.89 2.66 2.80; C10 4.25 0.61 2.69; H11 5.11 0.23 3.24; C12 3.22 -0.30 2.30; H13 3.24 -1.34 2.67; Mo(s) 1.03 -0.13 -1.53; Mo(s) -1.70 0.35 -0.72; Mo(s) 0.09 2.15 0.18; Mo(s) -0.60 -2.07 0.08; Mo(s) 1.88 -2.61 -0.62; Mo(s) 3.61 -0.71 0.07; Mo(s) 2.76 1.87 -0.67; Mo(s) 4.41 3.76 0.09"}}, "notes_on_the_results": {"doubts": ["The minimum just after the top lies 0.23 eV below the products apart, so the way back from there is that much higher."]}, "run_times": ["a search for a fragment's poses with the learned potential PET-MAD (97 atoms): 821 s on 16 vCPUs (Intel Xeon).", "a search for a step's saddles with the learned potential PET-MAD (97 atoms): 623 s on 16 vCPUs (AMD EPYC).", "rev-vdW-DF2 search for a saddle and its ends in our DFT code, with the learned potential PET-MAD choosing the steps, 2 runs (97 atoms): 791 to 806 s each on 16 vCPUs (AMD EPYC).", "rev-vdW-DF2 relaxation of a slab in our DFT code (84 atoms): 71 s on 16 vCPUs (Intel Xeon).", "rev-vdW-DF2 single point on a slab in our DFT code, with a search for lower electronic states, 3 runs (84 to 97 atoms): 73 to 595 s each on 16 vCPUs (AMD EPYC, Intel Xeon).", "r²SCAN+rVV10 single point on a slab in our DFT code, with a search for lower electronic states, 2 runs (84 to 97 atoms): 220 to 287 s each on 16 vCPUs (AMD EPYC).", "optB88-vdW single point on a slab in our DFT code, with a search for lower electronic states, 2 runs (84 to 97 atoms): 70 to 93 s each on 16 vCPUs (AMD EPYC).", "RPBE single point on a slab in our DFT code, with a search for lower electronic states, 2 runs (84 to 97 atoms): 71 to 80 s each on 16 vCPUs (AMD EPYC).", "searches for saddles and their ends with a learned potential, and not DFT (97 atoms): 20 s on one shared H100.", "rev-vdW-DF2 force constants of an adsorbate by finite differences in our DFT code, 3 runs (97 atoms): 562 to 1,321 s each on 16 vCPUs (AMD EPYC, Intel Xeon)."]}